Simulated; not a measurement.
{"formula": "BaGeO3", "space_group": "C2/c", "property": "electric field gradients and quadrupole couplings", "method": {"name": "r²SCAN", "program": "dft", "known_error": "In our tests on 74 crystals, 83 quadrupole couplings of various elements lay typically 10% from the measured ones, and within 25% four times in five, though small ones can be far off."}, "notes": ["The gradients are for atoms at rest. Vzz is the tensor's principal value of largest size. A coupling is the size of eQVzz/h, for the isotope's tabulated quadrupole moment Q (Stone, IAEA, INDC(NDS)-0833, 2021). A site's number counts its element's sites in the structure's order.", "The remaining notes are on the crystal's structure and ground state.", "The gap in r²SCAN is typically 20 to 30% too narrow, by our tests."], "values": {"sites": {"Ba1": {"Vzz_1e21_V_per_m2": -5.82, "asymmetry": 0.2, "isotope": "137Ba", "quadrupole_coupling_size_MHz": 33.2, "highest_NQR_line_MHz": 16.7}, "Ba2": {"Vzz_1e21_V_per_m2": 2.31, "asymmetry": 0.63, "isotope": "137Ba", "quadrupole_coupling_size_MHz": 13.2, "highest_NQR_line_MHz": 7.01}, "Ge1": {"Vzz_1e21_V_per_m2": -14.2, "asymmetry": 0.44, "isotope": "73Ge", "quadrupole_coupling_size_MHz": 67.5, "highest_NQR_line_MHz": 11.1}, "Ge2": {"Vzz_1e21_V_per_m2": -14.6, "asymmetry": 0.43, "isotope": "73Ge", "quadrupole_coupling_size_MHz": 69.2, "highest_NQR_line_MHz": 11.4}, "O1": {"Vzz_1e21_V_per_m2": 10.1, "asymmetry": 0.52, "Vzz_axis": "along a", "isotope": "17O", "quadrupole_coupling_size_MHz": 6.25, "highest_NQR_line_MHz": 1.79}, "O2": {"Vzz_1e21_V_per_m2": 9.63, "asymmetry": 0.05, "Vzz_axis": "towards a neighbouring Ge", "isotope": "17O", "quadrupole_coupling_size_MHz": 5.96, "highest_NQR_line_MHz": 1.79}, "O3": {"Vzz_1e21_V_per_m2": 10.1, "asymmetry": 0.52, "Vzz_axis": "at 23° to its shortest bond (to Ge)", "isotope": "17O", "quadrupole_coupling_size_MHz": 6.22, "highest_NQR_line_MHz": 1.78}, "O4": {"Vzz_1e21_V_per_m2": 9.93, "asymmetry": 0.04, "Vzz_axis": "towards a neighbouring Ge", "isotope": "17O", "quadrupole_coupling_size_MHz": 6.14, "highest_NQR_line_MHz": 1.84}, "O5": {"Vzz_1e21_V_per_m2": 9.7, "asymmetry": 0.05, "Vzz_axis": "towards a neighbouring Ge", "isotope": "17O", "quadrupole_coupling_size_MHz": 6.0, "highest_NQR_line_MHz": 1.8}}}, "structure": {"cell": {"a": 13.221, "b": 7.651, "c": 11.681, "beta": 111.69}, "sites": [["Ba", "4c", 0.25, 0.25, 0], ["Ba", "8f", 0.0869, 0.2404, 0.4993], ["Ge", "4e", 0, 0.8319, 0.25], ["Ge", "8f", 0.1243, 0.4577, 0.2468], ["O", "4e", 0, 0.3635, 0.25], ["O", "8f", 0.0479, 0.069, 0.8919], ["O", "8f", 0.1093, 0.3078, 0.7484], ["O", "8f", 0.1253, 0.409, 0.1037], ["O", "8f", 0.2212, 0.4085, 0.3885]], "relaxed_in": "r²SCAN", "starting_structure": "a calculated one from the Alexandria database"}, "ground_state": {"method": "r²SCAN", "program": "dft", "energy_above_hull_meV_per_atom": 0, "magnetic_order": "none"}, "notes_on_the_results": {"notes": ["By Löwdin's projections, O1's p orbital along the axis of Vzz holds 1.52 electrons, and the two across it 1.78 each on average; O3's p orbital along the axis of Vzz holds 1.52 electrons, and the two across it 1.78 each on average; O4's p orbital along the axis of Vzz holds 1.52 electrons, and the two across it 1.76 each on average. These counts move charge from anions to cations, so they compare only between sites with like neighbours, and to about 0.03 electron. In our tests such counts followed large changes of a gradient, but not always those of about 10%."]}, "run_times": {"this_property": ["r²SCAN single point with electric field gradients (30 atoms, 75 k-points): 12 s on 16 vCPUs (AMD EPYC).", "r²SCAN single point (30 atoms, 75 k-points): 18 s on 16 vCPUs (AMD EPYC).", "Together these used 8.0 vCPU-minutes."]}}